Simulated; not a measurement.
{"material": "amorphous Ga₀.₉B₀.₁O₁.₅ on GaN", "family": "amorphous insulators on GaN and silicon carbide", "design": {"channel": "GaN", "host": "Ga", "guest": "B", "share": 0.1, "nitrogen": 0}, "what": "one periodic stack of amorphous Ga₀.₉B₀.₁O₁.₅ and GaN(0001), with two interfaces", "formula": "Ga167B5H18N120O87", "method": "Quenched from the melt with the learned potential PET-MAD, and partly relaxed in r²SCAN with the channel's inner planes held. The barriers use this stack's line-up, HSE06 edges for the channel, and dielectric-dependent PBE0 edges for the vibrating glass. The channel is two mirrored halves, whose backs are capped with hydrogen and face each other across a gap.", "check_against_measurements": {"summary": "Barriers for holes were compared with 18 photoemission values from three groups, mostly of simple oxides on GaN. A change of insulator within one group's values was 0.63 eV off, against 1.03 eV for predicting no change, but among the metal oxides alone it was hardly better than predicting no change. Barriers for electrons failed the same check (1.6 eV off, no better than no change), and oxynitrides, the interface's own dipole and the other properties are unchecked.", "properties": {"barrier for holes": {"bar": "missed, with an error in a change of 0.63 eV, where 0.5 was allowed and predicting no change gives 1.03", "least_change_taken_as_resolved": "0.65 eV"}}, "failed": {"barrier for electrons": "an error in a change of 1.63 eV, against a bar of 0.50 and 1.60 for predicting no change"}}, "known_limit": "Against 12 measured cases on GaN and SiC, ten of this method's conduction edges were within about 0.8 eV, as often high as low. MgO's was about 3 eV too low, and that of an oxide of Al and Ti 1.5 eV too high. So a change in the barrier for electrons between insulators was no better than predicting none.", "caveats": ["By our own rule, a cell is partly crystallised if its cations' strongest Bragg peak is over half a perfect crystal's. Glassy ones have 0.15 to 0.4 of it, and some lie between.", "The hybrid's gaps of these glasses can miss those of real films by about 2 eV either way. Silica's is 9.9 eV against a measured 8.9 (Afanas'ev and Stesmans, 2000), and MgO's barriers on GaN are 2.3 eV for holes and 0.1 for electrons, against a measured 1.2 and 2.8 (Supardan and colleagues, 2019)."], "against_photoemission": "This very pair wasn't compared. In the check's Ga₂O₃ on GaN, the insulator's conduction edge over the channel's valence edge is 0.38 eV below one group's measured value, and the barrier for holes is within 0.1 eV of one group's measured value. This design may miss by another amount.", "quench_ps": 14.1, "partly_crystallised": false, "strongest_bragg_peak_of_the_cations": 0.214, "barriers_ev": {"electrons": 1.091, "holes": 0.883}, "r2scan_gap_at_one_k_point_ev": 1.819, "largest_force_left_ev_angstrom": 0.088, "structure_from_learned_potential": {"lattice_angstrom": [[9.567, 5.524, 0.0], [-9.567, 5.524, 0.0], [0.0, 0.0, 47.368]], "sites_fractional": [["Ga", 0.0024, 0.4997, 0.5922], ["Ga", 0.166, 0.8302, 0.5918], ["Ga", 0.9999, 0.9995, 0.5897], ["Ga", 0.163, 0.3306, 0.5919], ["Ga", 0.3307, 0.6661, 0.5918], ["Ga", 0.3318, 0.1674, 0.5922], ["Ga", 0.5023, 0.4978, 0.5935], ["Ga", 0.664, 0.8289, 0.589], ["Ga", 0.5047, 0.9977, 0.5929], ["Ga", 0.6636, 0.3292, 0.5932], ["Ga", 0.835, 0.6705, 0.5957], ["Ga", 0.8333, 0.1671, 0.5882], ["N", 0.1661, 0.6656, 0.5775], ["N", 0.3359, 0.0002, 0.5805], ["N", 0.1663, 0.1655, 0.5778], ["N", 0.3347, 0.4984, 0.5803], ["N", 0.4983, 0.8304, 0.5777], ["N", 0.4997, 0.3323, 0.579], ["N", 0.6676, 0.6624, 0.579], ["N", 0.832, 0.9969, 0.5772], ["N", 0.6648, 0.1668, 0.5778], ["N", 0.8318, 0.5007, 0.5815], ["N", 0.9988, 0.8315, 0.5788], ["N", 0.0004, 0.3342, 0.5772], ["Ga", 0.1666, 0.6664, 0.5371], ["Ga", 0.3339, 0.0001, 0.5382], ["Ga", 0.167, 0.1669, 0.537], ["Ga", 0.3341, 0.5, 0.5382], ["Ga", 0.4993, 0.8332, 0.537], ["Ga", 0.5002, 0.3334, 0.5378], ["Ga", 0.6672, 0.6652, 0.5377], ["Ga", 0.8333, 0.9995, 0.5364], ["Ga", 0.6656, 0.1668, 0.5371], ["Ga", 0.8331, 0.5004, 0.5388], ["Ga", 0.9993, 0.8321, 0.5376], ["Ga", 0.0008, 0.3343, 0.5368], ["N", 0.0, 0.5, 0.524], ["N", 0.1667, 0.8333, 0.524], ["N", 0.0, 0.0, 0.524], ["N", 0.1667, 0.3333, 0.524], ["N", 0.3333, 0.6667, 0.524], ["N", 0.3333, 0.1667, 0.524], ["N", 0.5, 0.5, 0.524], ["N", 0.6667, 0.8333, 0.524], ["N", 0.5, 0.0, 0.524], ["N", 0.6667, 0.3333, 0.524], ["N", 0.8333, 0.6667, 0.524], ["N", 0.8333, 0.1667, 0.524], ["Ga", 0.0, 0.5, 0.4827], ["Ga", 0.1667, 0.8333, 0.4827], ["Ga", 0.0, 0.0, 0.4827], ["Ga", 0.1667, 0.3333, 0.4827], ["Ga", 0.3333, 0.6667, 0.4827], ["Ga", 0.3333, 0.1667, 0.4827], ["Ga", 0.5, 0.5, 0.4827], ["Ga", 0.6667, 0.8333, 0.4827], ["Ga", 0.5, 0.0, 0.4827], ["Ga", 0.6667, 0.3333, 0.4827], ["Ga", 0.8333, 0.6667, 0.4827], ["Ga", 0.8333, 0.1667, 0.4827], ["N", 0.1667, 0.6667, 0.4692], ["N", 0.3333, 1.0, 0.4692], ["N", 0.1667, 0.1667, 0.4692], ["N", 0.3333, 0.5, 0.4692], ["N", 0.5, 0.8333, 0.4692], ["N", 0.5, 0.3333, 0.4692], ["N", 0.6667, 0.6667, 0.4692], ["N", 0.8333, 1.0, 0.4692], ["N", 0.6667, 0.1667, 0.4692], ["N", 0.8333, 0.5, 0.4692], ["N", 0.0, 0.8333, 0.4692], ["N", 1.0, 0.3333, 0.4692], ["Ga", 0.1667, 0.6667, 0.4278], ["Ga", 0.3333, 1.0, 0.4278], ["Ga", 0.1667, 0.1667, 0.4278], ["Ga", 0.3333, 0.5, 0.4278], ["Ga", 0.5, 0.8333, 0.4278], ["Ga", 0.5, 0.3333, 0.4278], ["Ga", 0.6667, 0.6667, 0.4278], ["Ga", 0.8333, 1.0, 0.4278], ["Ga", 0.6667, 0.1667, 0.4278], ["Ga", 0.8333, 0.5, 0.4278], ["Ga", 0.0, 0.8333, 0.4278], ["Ga", 1.0, 0.3333, 0.4278], ["N", 0.0, 0.5, 0.4143], ["N", 0.1667, 0.8333, 0.4143], ["N", 0.0, 0.0, 0.4143], ["N", 0.1667, 0.3333, 0.4143], ["N", 0.3333, 0.6667, 0.4143], ["N", 0.3333, 0.1667, 0.4143], ["N", 0.5, 0.5, 0.4143], ["N", 0.6667, 0.8333, 0.4143], ["N", 0.5, 0.0, 0.4143], ["N", 0.6667, 0.3333, 0.4143], ["N", 0.8333, 0.6667, 0.4143], ["N", 0.8333, 0.1667, 0.4143], ["Ga", 0.0, 0.5, 0.373], ["Ga", 0.1667, 0.8333, 0.373], ["Ga", 0.0, 0.0, 0.373], ["Ga", 0.1667, 0.3333, 0.373], ["Ga", 0.3333, 0.6667, 0.373], ["Ga", 0.3333, 0.1667, 0.373], ["Ga", 0.5, 0.5, 0.373], ["Ga", 0.6667, 0.8333, 0.373], ["Ga", 0.5, 0.0, 0.373], ["Ga", 0.6667, 0.3333, 0.373], ["Ga", 0.8333, 0.6667, 0.373], ["Ga", 0.8333, 0.1667, 0.373], ["N", 0.1667, 0.6667, 0.3595], ["N", 0.3333, 1.0, 0.3595], ["N", 0.1667, 0.1667, 0.3595], ["N", 0.3333, 0.5, 0.3595], ["N", 0.5, 0.8333, 0.3595], ["N", 0.5, 0.3333, 0.3595], ["N", 0.6667, 0.6667, 0.3595], ["N", 0.8333, 1.0, 0.3595], ["N", 0.6667, 0.1667, 0.3595], ["N", 0.8333, 0.5, 0.3595], ["N", 0.0, 0.8333, 0.3595], ["N", 1.0, 0.3333, 0.3595], ["H", 0.3333, 1.0, 0.338], ["H", 0.1667, 0.1667, 0.338], ["H", 0.3333, 0.5, 0.338], ["H", 0.5, 0.8333, 0.338], ["H", 0.6667, 0.6667, 0.338], ["H", 0.6667, 0.1667, 0.338], ["H", 0.8333, 0.5, 0.338], ["H", 0.0, 0.8333, 0.338], ["H", 1.0, 0.3333, 0.338], ["Ga", 0.9976, 0.498, 0.0012], ["Ga", 0.1626, 0.8288, 0.0016], ["Ga", 0.9999, 0.9937, 0.0009], ["Ga", 0.1671, 0.3298, 0.0], ["Ga", 0.3319, 0.6664, 0.0003], ["Ga", 0.329, 0.1603, 0.0019], ["Ga", 0.4961, 0.4947, 0.0012], ["Ga", 0.6609, 0.8266, 0.9988], ["Ga", 0.4996, 0.0013, 0.9986], ["Ga", 0.6721, 0.3329, 0.9997], ["Ga", 0.8272, 0.6624, 0.9983], ["Ga", 0.8341, 0.1652, 0.0003], ["N", 0.1648, 0.6637, 0.0141], ["N", 0.3325, 0.9951, 0.0136], ["N", 0.164, 0.1629, 0.0148], ["N", 0.3302, 0.4988, 0.0134], ["N", 0.4991, 0.8348, 0.0127], ["N", 0.5006, 0.328, 0.0131], ["N", 0.6615, 0.6633, 0.0138], ["N", 0.8302, 0.9943, 0.012], ["N", 0.6663, 0.1627, 0.0134], ["N", 0.8322, 0.4999, 0.0138], ["N", 0.9949, 0.8268, 0.0138], ["N", 0.001, 0.3318, 0.0137], ["Ga", 0.1665, 0.6661, 0.0551], ["Ga", 0.3339, 0.9992, 0.0549], ["Ga", 0.1662, 0.1664, 0.0554], ["Ga", 0.3327, 0.4999, 0.0548], ["Ga", 0.5004, 0.8341, 0.0543], ["Ga", 0.5008, 0.3328, 0.0547], ["Ga", 0.6666, 0.6668, 0.0546], ["Ga", 0.8326, 0.9989, 0.0542], ["Ga", 0.6665, 0.1659, 0.0546], ["Ga", 0.8331, 0.5005, 0.0548], ["Ga", 0.9987, 0.8321, 0.0549], ["Ga", 0.0005, 0.3332, 0.0548], ["N", 0.0, 0.5, 0.0683], ["N", 0.1667, 0.8333, 0.0683], ["N", 0.0, 0.0, 0.0683], ["N", 0.1667, 0.3333, 0.0683], ["N", 0.3333, 0.6667, 0.0683], ["N", 0.3333, 0.1667, 0.0683], ["N", 0.5, 0.5, 0.0683], ["N", 0.6667, 0.8333, 0.0683], ["N", 0.5, 0.0, 0.0683], ["N", 0.6667, 0.3333, 0.0683], ["N", 0.8333, 0.6667, 0.0683], ["N", 0.8333, 0.1667, 0.0683], ["Ga", 0.0, 0.5, 0.1097], ["Ga", 0.1667, 0.8333, 0.1097], ["Ga", 0.0, 0.0, 0.1097], ["Ga", 0.1667, 0.3333, 0.1097], ["Ga", 0.3333, 0.6667, 0.1097], ["Ga", 0.3333, 0.1667, 0.1097], ["Ga", 0.5, 0.5, 0.1097], ["Ga", 0.6667, 0.8333, 0.1097], ["Ga", 0.5, 0.0, 0.1097], ["Ga", 0.6667, 0.3333, 0.1097], ["Ga", 0.8333, 0.6667, 0.1097], ["Ga", 0.8333, 0.1667, 0.1097], ["N", 0.1667, 0.6667, 0.1232], ["N", 0.3333, 1.0, 0.1232], ["N", 0.1667, 0.1667, 0.1232], ["N", 0.3333, 0.5, 0.1232], ["N", 0.5, 0.8333, 0.1232], ["N", 0.5, 0.3333, 0.1232], ["N", 0.6667, 0.6667, 0.1232], ["N", 0.8333, 1.0, 0.1232], ["N", 0.6667, 0.1667, 0.1232], ["N", 0.8333, 0.5, 0.1232], ["N", 0.0, 0.8333, 0.1232], ["N", 1.0, 0.3333, 0.1232], ["Ga", 0.1667, 0.6667, 0.1645], ["Ga", 0.3333, 1.0, 0.1645], ["Ga", 0.1667, 0.1667, 0.1645], ["Ga", 0.3333, 0.5, 0.1645], ["Ga", 0.5, 0.8333, 0.1645], ["Ga", 0.5, 0.3333, 0.1645], ["Ga", 0.6667, 0.6667, 0.1645], ["Ga", 0.8333, 1.0, 0.1645], ["Ga", 0.6667, 0.1667, 0.1645], ["Ga", 0.8333, 0.5, 0.1645], ["Ga", 0.0, 0.8333, 0.1645], ["Ga", 1.0, 0.3333, 0.1645], ["N", 0.0, 0.5, 0.178], ["N", 0.1667, 0.8333, 0.178], ["N", 0.0, 0.0, 0.178], ["N", 0.1667, 0.3333, 0.178], ["N", 0.3333, 0.6667, 0.178], ["N", 0.3333, 0.1667, 0.178], ["N", 0.5, 0.5, 0.178], ["N", 0.6667, 0.8333, 0.178], ["N", 0.5, 0.0, 0.178], ["N", 0.6667, 0.3333, 0.178], ["N", 0.8333, 0.6667, 0.178], ["N", 0.8333, 0.1667, 0.178], ["Ga", 0.0, 0.5, 0.2193], ["Ga", 0.1667, 0.8333, 0.2193], ["Ga", 0.0, 0.0, 0.2193], ["Ga", 0.1667, 0.3333, 0.2193], ["Ga", 0.3333, 0.6667, 0.2193], ["Ga", 0.3333, 0.1667, 0.2193], ["Ga", 0.5, 0.5, 0.2193], ["Ga", 0.6667, 0.8333, 0.2193], ["Ga", 0.5, 0.0, 0.2193], ["Ga", 0.6667, 0.3333, 0.2193], ["Ga", 0.8333, 0.6667, 0.2193], ["Ga", 0.8333, 0.1667, 0.2193], ["N", 0.1667, 0.6667, 0.2328], ["N", 0.3333, 1.0, 0.2328], ["N", 0.1667, 0.1667, 0.2328], ["N", 0.3333, 0.5, 0.2328], ["N", 0.5, 0.8333, 0.2328], ["N", 0.5, 0.3333, 0.2328], ["N", 0.6667, 0.6667, 0.2328], ["N", 0.8333, 1.0, 0.2328], ["N", 0.6667, 0.1667, 0.2328], ["N", 0.8333, 0.5, 0.2328], ["N", 0.0, 0.8333, 0.2328], ["N", 1.0, 0.3333, 0.2328], ["H", 0.3333, 1.0, 0.2544], ["H", 0.1667, 0.1667, 0.2544], ["H", 0.3333, 0.5, 0.2544], ["H", 0.5, 0.8333, 0.2544], ["H", 0.6667, 0.6667, 0.2544], ["H", 0.6667, 0.1667, 0.2544], ["H", 0.8333, 0.5, 0.2544], ["H", 0.0, 0.8333, 0.2544], ["H", 1.0, 0.3333, 0.2544], ["Ga", 0.8665, 0.3337, 0.941], ["Ga", 0.8218, 0.2945, 0.7054], ["O", 0.4198, 0.1624, 0.748], ["Ga", 0.1695, 0.6652, 0.6514], ["O", 0.4716, 0.9037, 0.75], ["O", 0.6708, 0.8249, 0.6286], ["B", 0.8382, 0.1683, 0.7571], ["Ga", 0.3023, 0.8751, 0.7395], ["O", 0.6167, 0.8278, 0.7943], ["O", 0.6153, 0.7899, 0.9597], ["O", 0.5699, 0.5862, 0.909], ["O", 0.2657, 0.7616, 0.8525], ["O", 0.532, 0.2623, 0.8116], ["Ga", 0.0246, 0.6376, 0.7142], ["Ga", 0.4457, 0.8497, 0.8677], ["O", 0.2033, 0.7104, 0.9109], ["Ga", 0.1361, 0.5951, 0.7859], ["Ga", 0.4918, 0.4027, 0.8957], ["O", 0.0017, 0.5059, 0.962], ["O", 0.996, 0.1257, 0.9103], ["O", 0.2001, 0.6827, 0.7268], ["Ga", 0.1645, 0.979, 0.9444], ["Ga", 0.4921, 0.8192, 0.6509], ["O", 0.082, 0.2297, 0.6785], ["O", 0.0548, 0.8172, 0.8124], ["O", 0.6783, 0.4351, 0.772], ["O", 0.1381, 0.3366, 0.7245], ["O", 0.4797, 0.4808, 0.9624], ["O", 0.3038, 0.3348, 0.9069], ["O", 0.7175, 0.2162, 0.9135], ["O", 0.7628, 0.0021, 0.675], ["O", 0.8484, 0.7811, 0.7753], ["Ga", 0.6778, 0.1589, 0.65], ["O", 0.227, 0.7966, 0.7829], ["Ga", 0.622, 0.4354, 0.831], ["O", 0.5028, 0.8245, 0.9053], ["Ga", 0.8261, 0.9965, 0.6409], ["O", 0.3337, 0.6946, 0.63], ["O", 0.9771, 0.5922, 0.768], ["O", 0.6892, 0.3203, 0.7218], ["Ga", 0.3465, 0.3107, 0.9448], ["O", 0.3789, 0.8503, 0.6752], ["Ga", 0.1493, 0.663, 0.946], ["O", 0.3751, 0.3733, 0.7789], ["Ga", 0.0218, 0.78, 0.7736], ["O", 0.0561, 0.6998, 0.6772], ["O", 0.0349, 0.5004, 0.6298], ["Ga", 0.009, 0.1541, 0.9471], ["Ga", 0.0156, 0.8188, 0.655], ["O", 0.818, 0.5445, 0.8345], ["O", 0.1236, 0.8785, 0.7403], ["O", 0.1783, 0.3031, 0.9611], ["O", 0.3807, 0.5698, 0.7234], ["O", 0.4491, 0.2991, 0.6864], ["Ga", 0.3907, 0.5228, 0.7618], ["O", 0.2948, 0.0289, 0.842], ["O", 0.8349, 0.2753, 0.7697], ["Ga", 0.7145, 0.1519, 0.8768], ["Ga", 0.498, 0.2103, 0.7129], ["Ga", 0.2458, 0.8657, 0.8211], ["O", 0.0349, 0.0863, 0.7183], ["O", 0.8255, 0.1544, 0.7267], ["Ga", 0.1402, 0.2427, 0.8868], ["O", 0.872, 0.1856, 0.9615], ["O", 0.0398, 0.7934, 0.8696], ["Ga", 0.5702, 0.1862, 0.9371], ["Ga", 0.9002, 0.4283, 0.837], ["O", 0.4988, 0.2952, 0.9252], ["Ga", 0.622, 0.7593, 0.8913], ["Ga", 0.5667, 0.6819, 0.7126], ["Ga", 0.6923, 0.6027, 0.7764], ["O", 0.7069, 0.3143, 0.9622], ["O", 0.52, 0.0419, 0.8689], ["O", 0.625, 0.2831, 0.6319], ["B", 0.8224, 0.6963, 0.7029], ["O", 0.9841, 0.4962, 0.8742], ["Ga", 0.4795, 0.2906, 0.7751], ["O", 0.5424, 0.4975, 0.6328], ["Ga", 0.1542, 0.1564, 0.6499], ["Ga", 0.9149, 0.7389, 0.8392], ["Ga", 0.8928, 0.9832, 0.8805], ["Ga", 0.449, 0.8305, 0.7847], ["Ga", 0.8384, 0.01, 0.7087], ["O", 0.6896, 0.6255, 0.6915], ["O", 0.3203, 0.6238, 0.7812], ["O", 0.0085, 0.3839, 0.9153], ["O", 0.4468, 0.9425, 0.8149], ["Ga", 0.6449, 0.756, 0.8272], ["O", 0.8482, 0.2923, 0.6683], ["O", 0.74, 0.2686, 0.8467], ["O", 0.5487, 0.9905, 0.6305], ["O", 0.7662, 0.0278, 0.8682], ["O", 0.3137, 0.1419, 0.9628], ["Ga", 0.2034, 0.5217, 0.7123], ["O", 0.915, 0.8282, 0.6919], ["O", 0.3235, 0.2016, 0.6306], ["B", 0.0946, 0.2272, 0.7077], ["O", 0.7963, 0.8362, 0.9043], ["O", 0.7956, 0.6541, 0.9608], ["Ga", 0.102, 0.9631, 0.7083], ["O", 0.6152, 0.584, 0.8128], ["O", 0.3227, 0.6969, 0.9616], ["O", 0.2257, 0.0147, 0.9091], ["O", 0.094, 0.3617, 0.8703], ["O", 0.1638, 0.519, 0.6749], ["O", 0.9912, 0.005, 0.6297], ["O", 0.8274, 0.1531, 0.6266], ["O", 0.582, 0.6289, 0.7521], ["Ga", 0.6586, 0.6654, 0.6529], ["O", 0.8375, 0.7056, 0.6355], ["Ga", 0.4928, 0.3199, 0.65], ["Ga", 0.8196, 0.4194, 0.7537], ["O", 0.964, 0.4516, 0.7218], ["O", 0.5299, 0.7429, 0.8567], ["Ga", 0.7537, 0.8818, 0.7663], ["O", 0.1352, 0.3011, 0.6299], ["O", 0.8623, 0.6394, 0.7234], ["O", 0.5478, 0.1011, 0.6819], ["O", 0.5389, 0.7117, 0.6736], ["O", 0.5072, 0.008, 0.9573], ["O", 0.1493, 0.8222, 0.9623], ["Ga", 0.1179, 0.6839, 0.878], ["B", 0.4209, 0.9769, 0.6864], ["B", 0.0302, 0.4102, 0.8875], ["O", 0.1399, 0.8023, 0.6297], ["O", 0.3386, 0.9928, 0.7065], ["Ga", 0.495, 0.1143, 0.8348], ["O", 0.1456, 0.0036, 0.6706], ["O", 0.8545, 0.0687, 0.7703], ["O", 0.8132, 0.8233, 0.8451], ["Ga", 0.4846, 0.8346, 0.9433], ["O", 0.0187, 0.0001, 0.9614], ["O", 0.0778, 0.0797, 0.8645], ["Ga", 0.176, 0.9885, 0.8724], ["Ga", 0.0365, 0.3609, 0.6538], ["Ga", 0.641, 0.6377, 0.9454], ["O", 0.7165, 0.8541, 0.7276], ["O", 0.515, 0.3622, 0.8614], ["O", 0.056, 0.4957, 0.8168]]}, "structure_after_r2scan": {"lattice_angstrom": [[9.567, 5.524, 0.0], [-9.567, 5.524, 0.0], [0.0, 0.0, 47.368]], "sites_fractional": [["Ga", 0.0042, 0.5013, 0.5923], ["Ga", 0.1673, 0.8319, 0.592], ["Ga", 0.0019, 0.0009, 0.5902], ["Ga", 0.1649, 0.3323, 0.5922], ["Ga", 0.3322, 0.6688, 0.5924], ["Ga", 0.3334, 0.1686, 0.5924], ["Ga", 0.5039, 0.4991, 0.5938], ["Ga", 0.6653, 0.83, 0.5893], ["Ga", 0.5065, 0.9992, 0.593], ["Ga", 0.6653, 0.3306, 0.5932], ["Ga", 0.836, 0.6717, 0.596], ["Ga", 0.8352, 0.1688, 0.5882], ["N", 0.1678, 0.6676, 0.5777], ["N", 0.3374, 0.0016, 0.5805], ["N", 0.1677, 0.1669, 0.5781], ["N", 0.3364, 0.5008, 0.5806], ["N", 0.5, 0.8318, 0.5778], ["N", 0.501, 0.3335, 0.5791], ["N", 0.669, 0.6637, 0.5791], ["N", 0.8339, 0.9981, 0.5774], ["N", 0.6667, 0.1682, 0.5778], ["N", 0.8335, 0.5022, 0.5815], ["N", 0.9997, 0.8328, 0.579], ["N", 0.0025, 0.336, 0.5773], ["Ga", 0.1669, 0.6667, 0.5373], ["Ga", 0.3341, 0.0003, 0.5384], ["Ga", 0.1671, 0.167, 0.5372], ["Ga", 0.3343, 0.5005, 0.5385], ["Ga", 0.4994, 0.8332, 0.5372], ["Ga", 0.5003, 0.3336, 0.5379], ["Ga", 0.6673, 0.6653, 0.5378], ["Ga", 0.8336, 0.9995, 0.5366], ["Ga", 0.6657, 0.167, 0.5371], ["Ga", 0.8333, 0.5008, 0.5389], ["Ga", 0.9993, 0.8322, 0.5378], ["Ga", 0.0012, 0.3347, 0.5369], ["N", 0.0, 0.5, 0.524], ["N", 0.1667, 0.8333, 0.524], ["N", 0.0, 0.0, 0.524], ["N", 0.1667, 0.3333, 0.524], ["N", 0.3333, 0.6667, 0.524], ["N", 0.3333, 0.1667, 0.524], ["N", 0.5, 0.5, 0.524], ["N", 0.6667, 0.8333, 0.524], ["N", 0.5, 0.0, 0.524], ["N", 0.6667, 0.3333, 0.524], ["N", 0.8333, 0.6667, 0.524], ["N", 0.8333, 0.1667, 0.524], ["Ga", 0.0, 0.5, 0.4827], ["Ga", 0.1667, 0.8333, 0.4827], ["Ga", 0.0, 0.0, 0.4827], ["Ga", 0.1667, 0.3333, 0.4827], ["Ga", 0.3333, 0.6667, 0.4827], ["Ga", 0.3333, 0.1667, 0.4827], ["Ga", 0.5, 0.5, 0.4827], ["Ga", 0.6667, 0.8333, 0.4827], ["Ga", 0.5, 0.0, 0.4827], ["Ga", 0.6667, 0.3333, 0.4827], ["Ga", 0.8333, 0.6667, 0.4827], ["Ga", 0.8333, 0.1667, 0.4827], ["N", 0.1667, 0.6667, 0.4692], ["N", 0.3333, 1.0, 0.4692], ["N", 0.1667, 0.1667, 0.4692], ["N", 0.3333, 0.5, 0.4692], ["N", 0.5, 0.8333, 0.4692], ["N", 0.5, 0.3333, 0.4692], ["N", 0.6667, 0.6667, 0.4692], ["N", 0.8333, 1.0, 0.4692], ["N", 0.6667, 0.1667, 0.4692], ["N", 0.8333, 0.5, 0.4692], ["N", 0.0, 0.8333, 0.4692], ["N", 1.0, 0.3333, 0.4692], ["Ga", 0.1667, 0.6667, 0.4278], ["Ga", 0.3333, 1.0, 0.4278], ["Ga", 0.1667, 0.1667, 0.4278], ["Ga", 0.3333, 0.5, 0.4278], ["Ga", 0.5, 0.8333, 0.4278], ["Ga", 0.5, 0.3333, 0.4278], ["Ga", 0.6667, 0.6667, 0.4278], ["Ga", 0.8333, 1.0, 0.4278], ["Ga", 0.6667, 0.1667, 0.4278], ["Ga", 0.8333, 0.5, 0.4278], ["Ga", 0.0, 0.8333, 0.4278], ["Ga", 1.0, 0.3333, 0.4278], ["N", 0.0, 0.5, 0.4143], ["N", 0.1667, 0.8333, 0.4143], ["N", 0.0, 0.0, 0.4143], ["N", 0.1667, 0.3333, 0.4143], ["N", 0.3333, 0.6667, 0.4143], ["N", 0.3333, 0.1667, 0.4143], ["N", 0.5, 0.5, 0.4143], ["N", 0.6667, 0.8333, 0.4143], ["N", 0.5, 0.0, 0.4143], ["N", 0.6667, 0.3333, 0.4143], ["N", 0.8333, 0.6667, 0.4143], ["N", 0.8333, 0.1667, 0.4143], ["Ga", 0.0, 0.5, 0.373], ["Ga", 0.1667, 0.8333, 0.373], ["Ga", 0.0, 0.0, 0.373], ["Ga", 0.1667, 0.3333, 0.373], ["Ga", 0.3333, 0.6667, 0.373], ["Ga", 0.3333, 0.1667, 0.373], ["Ga", 0.5, 0.5, 0.373], ["Ga", 0.6667, 0.8333, 0.373], ["Ga", 0.5, 0.0, 0.373], ["Ga", 0.6667, 0.3333, 0.373], ["Ga", 0.8333, 0.6667, 0.373], ["Ga", 0.8333, 0.1667, 0.373], ["N", 0.1667, 0.6667, 0.3595], ["N", 0.3333, 1.0, 0.3595], ["N", 0.1667, 0.1667, 0.3595], ["N", 0.3333, 0.5, 0.3595], ["N", 0.5, 0.8333, 0.3595], ["N", 0.5, 0.3333, 0.3595], ["N", 0.6667, 0.6667, 0.3595], ["N", 0.8333, 1.0, 0.3595], ["N", 0.6667, 0.1667, 0.3595], ["N", 0.8333, 0.5, 0.3595], ["N", 0.0, 0.8333, 0.3595], ["N", 1.0, 0.3333, 0.3595], ["H", 0.3333, 1.0, 0.338], ["H", 0.1667, 0.1667, 0.338], ["H", 0.3333, 0.5, 0.338], ["H", 0.5, 0.8333, 0.338], ["H", 0.6667, 0.6667, 0.338], ["H", 0.6667, 0.1667, 0.338], ["H", 0.8333, 0.5, 0.338], ["H", 0.0, 0.8333, 0.338], ["H", 1.0, 0.3333, 0.338], ["Ga", 0.9986, 0.5015, 0.0015], ["Ga", 0.1634, 0.8322, 0.0016], ["Ga", 0.0004, 0.9969, 0.0005], ["Ga", 0.1681, 0.3328, 0.0], ["Ga", 0.3327, 0.6697, 0.0003], ["Ga", 0.3298, 0.1636, 0.0018], ["Ga", 0.4974, 0.4982, 0.0011], ["Ga", 0.6612, 0.8298, 0.9988], ["Ga", 0.5007, 0.0049, 0.9986], ["Ga", 0.6727, 0.3359, 1.0], ["Ga", 0.8279, 0.6656, 0.9983], ["Ga", 0.8353, 0.169, 0.0001], ["N", 0.1661, 0.6673, 0.0143], ["N", 0.3336, 0.9985, 0.0137], ["N", 0.1646, 0.1655, 0.0148], ["N", 0.3313, 0.5018, 0.0134], ["N", 0.4997, 0.8379, 0.0129], ["N", 0.5014, 0.3312, 0.0131], ["N", 0.6623, 0.6665, 0.0138], ["N", 0.831, 0.9975, 0.0119], ["N", 0.6676, 0.1656, 0.0135], ["N", 0.8329, 0.503, 0.014], ["N", 0.9956, 0.8301, 0.0138], ["N", 0.0023, 0.3351, 0.0138], ["Ga", 0.1667, 0.6666, 0.0551], ["Ga", 0.334, 0.9997, 0.0549], ["Ga", 0.1661, 0.1666, 0.0553], ["Ga", 0.3327, 0.5002, 0.0547], ["Ga", 0.5004, 0.8345, 0.0543], ["Ga", 0.5008, 0.3332, 0.0546], ["Ga", 0.6667, 0.6671, 0.0546], ["Ga", 0.8327, 0.9993, 0.0541], ["Ga", 0.6665, 0.1662, 0.0546], ["Ga", 0.8331, 0.5009, 0.0548], ["Ga", 0.9986, 0.8324, 0.0548], ["Ga", 0.0007, 0.3336, 0.0548], ["N", 0.0, 0.5, 0.0683], ["N", 0.1667, 0.8333, 0.0683], ["N", 0.0, 0.0, 0.0683], ["N", 0.1667, 0.3333, 0.0683], ["N", 0.3333, 0.6667, 0.0683], ["N", 0.3333, 0.1667, 0.0683], ["N", 0.5, 0.5, 0.0683], ["N", 0.6667, 0.8333, 0.0683], ["N", 0.5, 0.0, 0.0683], ["N", 0.6667, 0.3333, 0.0683], ["N", 0.8333, 0.6667, 0.0683], ["N", 0.8333, 0.1667, 0.0683], ["Ga", 0.0, 0.5, 0.1097], ["Ga", 0.1667, 0.8333, 0.1097], ["Ga", 0.0, 0.0, 0.1097], ["Ga", 0.1667, 0.3333, 0.1097], ["Ga", 0.3333, 0.6667, 0.1097], ["Ga", 0.3333, 0.1667, 0.1097], ["Ga", 0.5, 0.5, 0.1097], ["Ga", 0.6667, 0.8333, 0.1097], ["Ga", 0.5, 0.0, 0.1097], ["Ga", 0.6667, 0.3333, 0.1097], ["Ga", 0.8333, 0.6667, 0.1097], ["Ga", 0.8333, 0.1667, 0.1097], ["N", 0.1667, 0.6667, 0.1232], ["N", 0.3333, 1.0, 0.1232], ["N", 0.1667, 0.1667, 0.1232], ["N", 0.3333, 0.5, 0.1232], ["N", 0.5, 0.8333, 0.1232], ["N", 0.5, 0.3333, 0.1232], ["N", 0.6667, 0.6667, 0.1232], ["N", 0.8333, 1.0, 0.1232], ["N", 0.6667, 0.1667, 0.1232], ["N", 0.8333, 0.5, 0.1232], ["N", 0.0, 0.8333, 0.1232], ["N", 1.0, 0.3333, 0.1232], ["Ga", 0.1667, 0.6667, 0.1645], ["Ga", 0.3333, 1.0, 0.1645], ["Ga", 0.1667, 0.1667, 0.1645], ["Ga", 0.3333, 0.5, 0.1645], ["Ga", 0.5, 0.8333, 0.1645], ["Ga", 0.5, 0.3333, 0.1645], ["Ga", 0.6667, 0.6667, 0.1645], ["Ga", 0.8333, 1.0, 0.1645], ["Ga", 0.6667, 0.1667, 0.1645], ["Ga", 0.8333, 0.5, 0.1645], ["Ga", 0.0, 0.8333, 0.1645], ["Ga", 1.0, 0.3333, 0.1645], ["N", 0.0, 0.5, 0.178], ["N", 0.1667, 0.8333, 0.178], ["N", 0.0, 0.0, 0.178], ["N", 0.1667, 0.3333, 0.178], ["N", 0.3333, 0.6667, 0.178], ["N", 0.3333, 0.1667, 0.178], ["N", 0.5, 0.5, 0.178], ["N", 0.6667, 0.8333, 0.178], ["N", 0.5, 0.0, 0.178], ["N", 0.6667, 0.3333, 0.178], ["N", 0.8333, 0.6667, 0.178], ["N", 0.8333, 0.1667, 0.178], ["Ga", 0.0, 0.5, 0.2193], ["Ga", 0.1667, 0.8333, 0.2193], ["Ga", 0.0, 0.0, 0.2193], ["Ga", 0.1667, 0.3333, 0.2193], ["Ga", 0.3333, 0.6667, 0.2193], ["Ga", 0.3333, 0.1667, 0.2193], ["Ga", 0.5, 0.5, 0.2193], ["Ga", 0.6667, 0.8333, 0.2193], ["Ga", 0.5, 0.0, 0.2193], ["Ga", 0.6667, 0.3333, 0.2193], ["Ga", 0.8333, 0.6667, 0.2193], ["Ga", 0.8333, 0.1667, 0.2193], ["N", 0.1667, 0.6667, 0.2328], ["N", 0.3333, 1.0, 0.2328], ["N", 0.1667, 0.1667, 0.2328], ["N", 0.3333, 0.5, 0.2328], ["N", 0.5, 0.8333, 0.2328], ["N", 0.5, 0.3333, 0.2328], ["N", 0.6667, 0.6667, 0.2328], ["N", 0.8333, 1.0, 0.2328], ["N", 0.6667, 0.1667, 0.2328], ["N", 0.8333, 0.5, 0.2328], ["N", 0.0, 0.8333, 0.2328], ["N", 1.0, 0.3333, 0.2328], ["H", 0.3333, 1.0, 0.2544], ["H", 0.1667, 0.1667, 0.2544], ["H", 0.3333, 0.5, 0.2544], ["H", 0.5, 0.8333, 0.2544], ["H", 0.6667, 0.6667, 0.2544], ["H", 0.6667, 0.1667, 0.2544], ["H", 0.8333, 0.5, 0.2544], ["H", 0.0, 0.8333, 0.2544], ["H", 1.0, 0.3333, 0.2544], ["Ga", 0.871, 0.3425, 0.941], ["Ga", 0.8205, 0.3132, 0.7046], ["O", 0.4206, 0.1815, 0.7498], ["Ga", 0.1694, 0.6697, 0.6514], ["O", 0.4797, 0.9205, 0.7511], ["O", 0.6745, 0.8273, 0.6288], ["B", 0.8349, 0.1833, 0.7569], ["Ga", 0.3105, 0.8883, 0.7394], ["O", 0.6235, 0.8447, 0.7953], ["O", 0.6145, 0.7952, 0.9599], ["O", 0.5741, 0.5974, 0.9088], ["O", 0.2728, 0.7823, 0.8533], ["O", 0.5389, 0.2794, 0.8124], ["Ga", 0.031, 0.6545, 0.7152], ["Ga", 0.4547, 0.8685, 0.8677], ["O", 0.2099, 0.7285, 0.9118], ["Ga", 0.143, 0.6157, 0.7857], ["Ga", 0.4967, 0.4128, 0.8961], ["O", 0.0024, 0.5137, 0.9626], ["O", 0.9964, 0.1411, 0.91], ["O", 0.2058, 0.6949, 0.7278], ["Ga", 0.167, 0.985, 0.9444], ["Ga", 0.4971, 0.8266, 0.6514], ["O", 0.0886, 0.2387, 0.679], ["O", 0.06, 0.8353, 0.8128], ["O", 0.6836, 0.4531, 0.7728], ["O", 0.1331, 0.3442, 0.7251], ["O", 0.4825, 0.4872, 0.9623], ["O", 0.3083, 0.3441, 0.9068], ["O", 0.7241, 0.2283, 0.9137], ["O", 0.7615, 0.0105, 0.6741], ["O", 0.8554, 0.7999, 0.775], ["Ga", 0.689, 0.1647, 0.6497], ["O", 0.2301, 0.8173, 0.7826], ["Ga", 0.6334, 0.4519, 0.8318], ["O", 0.5059, 0.8373, 0.9055], ["Ga", 0.8297, 0.9985, 0.6409], ["O", 0.3365, 0.7055, 0.6304], ["O", 0.9822, 0.6092, 0.7682], ["O", 0.6898, 0.3389, 0.722], ["Ga", 0.3497, 0.3168, 0.9446], ["O", 0.3982, 0.8655, 0.6775], ["Ga", 0.1501, 0.6686, 0.9461], ["O", 0.3818, 0.3946, 0.7808], ["Ga", 0.0295, 0.7983, 0.7738], ["O", 0.0611, 0.7092, 0.6777], ["O", 0.0411, 0.5052, 0.6298], ["Ga", 0.0119, 0.1605, 0.9469], ["Ga", 0.0184, 0.8259, 0.6552], ["O", 0.8285, 0.5624, 0.835], ["O", 0.1257, 0.889, 0.7389], ["O", 0.1813, 0.3081, 0.9612], ["O", 0.3815, 0.5778, 0.7244], ["O", 0.4491, 0.3024, 0.6862], ["Ga", 0.3967, 0.5429, 0.7633], ["O", 0.298, 0.0468, 0.8423], ["O", 0.8374, 0.2927, 0.7698], ["Ga", 0.7223, 0.1687, 0.8765], ["Ga", 0.4974, 0.2222, 0.7147], ["Ga", 0.25, 0.8828, 0.8214], ["O", 0.0227, 0.0933, 0.7189], ["O", 0.8184, 0.1702, 0.7264], ["Ga", 0.1431, 0.2578, 0.8869], ["O", 0.8766, 0.1941, 0.9616], ["O", 0.0446, 0.8104, 0.8703], ["Ga", 0.5749, 0.1949, 0.937], ["Ga", 0.9136, 0.4487, 0.8376], ["O", 0.5033, 0.3042, 0.9254], ["Ga", 0.6256, 0.7729, 0.8919], ["Ga", 0.5665, 0.6886, 0.7128], ["Ga", 0.6996, 0.6213, 0.7774], ["O", 0.7093, 0.3199, 0.9626], ["O", 0.5269, 0.061, 0.8694], ["O", 0.6309, 0.2876, 0.6319], ["B", 0.8202, 0.7005, 0.7031], ["O", 0.9936, 0.5167, 0.875], ["Ga", 0.4844, 0.3108, 0.7765], ["O", 0.5446, 0.4986, 0.6329], ["Ga", 0.1603, 0.1625, 0.6508], ["Ga", 0.9213, 0.7556, 0.8396], ["Ga", 0.8951, 0.9954, 0.8803], ["Ga", 0.4585, 0.85, 0.7859], ["Ga", 0.8268, 0.0253, 0.709], ["O", 0.687, 0.6258, 0.6923], ["O", 0.3274, 0.645, 0.7822], ["O", 0.0175, 0.4046, 0.916], ["O", 0.4509, 0.9589, 0.8158], ["Ga", 0.6535, 0.7745, 0.828], ["O", 0.858, 0.3031, 0.6684], ["O", 0.7563, 0.2883, 0.847], ["O", 0.5548, 0.9955, 0.6302], ["O", 0.7648, 0.0369, 0.8688], ["O", 0.316, 0.1477, 0.9629], ["Ga", 0.2038, 0.5305, 0.7131], ["O", 0.9096, 0.8312, 0.6911], ["O", 0.3267, 0.2022, 0.6309], ["B", 0.091, 0.2352, 0.7083], ["O", 0.8001, 0.8502, 0.9049], ["O", 0.7973, 0.6613, 0.9608], ["Ga", 0.0837, 0.9679, 0.7088], ["O", 0.6265, 0.6026, 0.8143], ["O", 0.3232, 0.7027, 0.9619], ["O", 0.2285, 0.0292, 0.9094], ["O", 0.1025, 0.3816, 0.871], ["O", 0.1703, 0.5288, 0.6753], ["O", 0.9959, 0.0071, 0.6305], ["O", 0.8343, 0.157, 0.6266], ["O", 0.5875, 0.6479, 0.7535], ["Ga", 0.6586, 0.6656, 0.6533], ["O", 0.8388, 0.7074, 0.6358], ["Ga", 0.497, 0.3208, 0.6501], ["Ga", 0.8229, 0.4366, 0.7537], ["O", 0.9664, 0.4666, 0.7216], ["O", 0.5354, 0.7582, 0.8571], ["Ga", 0.7537, 0.8938, 0.7659], ["O", 0.1402, 0.3051, 0.6303], ["O", 0.8652, 0.6512, 0.724], ["O", 0.5703, 0.1174, 0.6815], ["O", 0.5402, 0.7142, 0.6737], ["O", 0.5104, 0.0152, 0.9576], ["O", 0.1504, 0.8282, 0.9625], ["Ga", 0.1261, 0.7042, 0.8787], ["B", 0.4466, 0.9949, 0.6877], ["B", 0.0396, 0.4308, 0.8881], ["O", 0.1413, 0.8078, 0.6299], ["O", 0.3697, 0.0161, 0.7083], ["Ga", 0.4952, 0.1311, 0.8357], ["O", 0.1479, 0.0102, 0.6723], ["O", 0.8481, 0.0811, 0.7697], ["O", 0.8228, 0.8434, 0.8457], ["Ga", 0.484, 0.8412, 0.9434], ["O", 0.0204, 0.0062, 0.9612], ["O", 0.0813, 0.0954, 0.8647], ["Ga", 0.1793, 0.0048, 0.8727], ["Ga", 0.0449, 0.3683, 0.6545], ["Ga", 0.6432, 0.646, 0.9453], ["O", 0.7144, 0.8647, 0.727], ["O", 0.5327, 0.3733, 0.8627], ["O", 0.069, 0.5216, 0.8173]]}, "definitions": "The barrier for holes is the channel's valence edge less the insulator's, and that for electrons is the insulator's conduction edge less the channel's. By our own rule, the glass's valence edge passes over one filled level for every 20 anions, which in oxides usually puts it 0.2 to 0.7 eV under the highest, and with nitrogen can put it further. Its conduction edge passes over up to as many empty levels that are spread over fewer than ten atoms.", "run_times": ["r²SCAN and HSE06 on the channel's crystal (4 atoms): 11 s on 16 vCPUs (Intel Xeon).", "melt, quench and vibrations of the glass with PET-MAD, 6 runs (125 atoms): 2,130 to 3,550 s each on 4 vCPUs (AMD EPYC).", "r²SCAN relaxation of the glass in the DFT code, 6 runs (125 atoms): 171 to 814 s each on 16 vCPUs (AMD EPYC, Intel Xeon).", "levels of the glass in the DFT code, once with HSE06 and twice with dielectric-dependent PBE0, 6 runs (125 atoms): 427 to 790 s each on 16 vCPUs (AMD EPYC, Intel Xeon).", "melt and quench of the insulator on the channel with PET-MAD, 10 runs (307 atoms): 1,586 to 2,294 s each on 16 vCPUs (AMD EPYC).", "r²SCAN relaxation of the stack in the DFT code, 10 runs (397 atoms): 339 to 1,345 s each on 16 vCPUs (Intel Xeon)."]}